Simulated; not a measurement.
{"formula": "ZrO2", "space_group": "Fm-3m", "property": "the electronic and static permittivities, Born charges and optical vibrations at Γ", "method": {"name": "the dielectric response, starting from the crystal as relaxed in B3LYP", "program": "our DFT code", "run_in": "B3LYP", "as_run": ["Our DFT code calculated the response to a field and the vibrations at Γ by perturbation theory in B3LYP, for the relaxed crystal."], "by_quantity": ["birefringence: B3LYP, of the electrons alone, at long wavelengths; in size", "refractive index: B3LYP, of the electrons alone, at long wavelengths"], "in_general": "Perturbation theory gives the electronic permittivity and, except in most magnets, the Born charges. Where it can't take the ground state's functional, another stands in. Harmonic vibrations give the ions' part. Against measurements, r²SCAN's electronic permittivity was typically 5% off (HSE06's 2%), at worst 31% high or 66% low, and the top frequency 3%. Across 120 crystals, r²SCAN's static permittivity was typically 4% off below 20, and 21% above. Our DFT code gives the electrons' response and force constants. A repeat uses VASP. Our own scripts take slopes where runs give only forces or Berry phases, impose symmetry and sum rules, find the modes, and apply Gonze and Lee's formulas.", "caveats": ["Pure ZrO₂ is cubic only when very hot. Cubic crystals measured at room temperature usually hold Y or Ca, with O vacancies. This is the pure oxide."]}, "notes": ["Our DFT code calculated the response to a field and the vibrations at Γ by perturbation theory in B3LYP, for the relaxed crystal."], "values": {"electronic_permittivity": 4.94, "static_permittivity": 40.2, "refractive_index": 2.223, "birefringence": 0, "lowest_optical_vibration_at_Γ_in_cm⁻¹": 234, "highest_vibration_at_Γ_without_the_longitudinal_shift_in_cm⁻¹": 567, "highest_vibration_at_Γ_with_the_longitudinal_shift_in_cm⁻¹": 667}, "structure": {"cell": {"a": 5.117}, "sites": [["Zr", "4a", 0, 0, 0], ["O", "8c", 0.25, 0.25, 0.25]], "relaxed_in": "B3LYP", "starting_structure": "a measured one from the Crystallography Open Database"}, "notes_on_the_results": {"notes": ["Electronic permittivity ε∞, with the ions held: 4.94. Well below the gap and above the vibrations, the mean gives a refractive index of 2.223.", "Born charges in e, as means over directions: Zr +5.58, O −2.79.", "Static permittivity, with the ions free and the cell held: 40.2. The ions' part comes from the vibration at 234 cm⁻¹, whose kinetic energy is 74% O and 26% Zr.", "Optical vibrations at Γ, without the longitudinal shift, in cm⁻¹: 234* (×3), 567 (×3). Those marked * are infrared-active. The lowest one's kinetic energy is 74% O and 26% Zr, and the highest one's 100% O. With the field that a long polar wave brings, the highest frequency in any direction is 667 cm⁻¹, and that vibration's kinetic energy is 74% O and 26% Zr."]}, "run_times": {"this_calculation": ["Our DFT code, B3LYP DFPT Γ-point phonons with their ground state (3 atoms, 7×7×7 k-mesh): 31 s on 16 vCPUs (Intel Xeon).", "Our DFT code, B3LYP single point (3 atoms, 4×4×4 k-mesh): 2 s on 16 vCPUs (Intel Xeon).", "Our DFT code, B3LYP DFPT permittivity and Born charges with their ground state, 2 runs (3 atoms): 5 s (4×4×4 k-mesh) and 13 s (7×7×7 k-mesh) on 16 vCPUs (Intel Xeon).", "Together these used 14 vCPU-minutes."]}}